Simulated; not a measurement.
{"formula": "LiTl2Np3O12", "space_group": "R-3m", "property": "orbital make-up of the electronic states", "method": {"name": "r²SCAN, with Löwdin's projections of the states", "program": "our DFT code", "known_error": "In our tests on 61 crystals, our DFT code and VASP agreed within 0.05 eV on a centre and 1 point on a share nine times in ten, but another choice of orbitals often changes a share by 10 to 60% of itself, and typically moves a centre by 0.1 eV, or by 0.3 for an early metal's d and 0.7 for a metal's p."}, "notes": ["Our DFT code projects the states on free atoms' orbitals, made orthogonal by Löwdin's method, and our own script averages over energy, so counts and shares are approximate.", "A shell's centre is the mean energy of the middle 80% of its filled states, over all its element's atoms, and its marks are the means around their 10% and 90% points. Its count includes its share of the bonds, so a formally empty shell has one too.", "What a shell has below the lowest energy that is counted, as in the 2s bands of N, O and F, is left out, so its count can be short.", "Energies are from the valence-band top, and states are counted down to −12 eV, or −17 for Tl 6s. A shell may have gaps between its marks, so its centre is a mean and needn't be a level. Weight in a distant band can pull a mark far out, and the centre too.", "In reality the 5f states of Np are much changed by spin–orbit coupling and by correlation, which are left out, so their figures are only a rough guide.", "The shares of the highest filled and the lowest empty state are means over any states that are degenerate with them. Those within 0.3 eV can differ, since a flatter band nearby can outweigh that state.", "The rest of the states lies in shells that aren't named, such as most elements' outer s, or in no orbital, as between the atoms. Most metals' empty p shells aren't projected on, so their neighbours' counts and shares take in part of that weight.", "The d shell of Np is wide enough to take in part of the neighbours' states, so its weight in the filled states can be too high.", "These states are calculated without spin–orbit coupling, which would split Tl 6p.", "The remaining notes are on the crystal's structure and ground state.", "The ground state's two gaps alone don't show whether spin–orbit coupling has inverted the bands.", "Where empty 5f levels set the gap, that in r²SCAN can be far narrower than a hybrid functional's, and we haven't tested it against measurement.", "With spin–orbit coupling a gap in r²SCAN is usually too narrow, unless the bands are inverted, so it needn't be nearer the real one than the gap without."], "structure": {"cell": {"a": 7.844, "c": 17.142}, "sites": [["Li", "3a", 0, 0, 0], ["Tl", "6c", 0, 0, 0.39], ["Np", "9d", 0.5, 0, 0.5], ["O", "18h", 0.1263, 0.8737, 0.9335], ["O", "18h", 0.1326, 0.8674, 0.1941]], "relaxed_in": "r²SCAN", "starting_structure": "a calculated one from the Alexandria database"}, "values": {"filled_shells": {"Tl 6s": {"electrons_per_atom": 1.9, "centre_eV": -3.68, "lower_mark_eV": -4.9, "upper_mark_eV": -2.2}, "Tl 6p": {"electrons_per_atom": 0.3, "centre_eV": -2.97, "lower_mark_eV": -4.6, "upper_mark_eV": -0.7}, "Np 6d": {"electrons_per_atom": 1.7, "centre_eV": -3.73, "lower_mark_eV": -4.7, "upper_mark_eV": -2.4}, "Np 5f": {"electrons_per_atom": 3.5, "centre_eV": -2.34, "lower_mark_eV": -3.5, "upper_mark_eV": -0.7}, "O 2p": {"electrons_per_atom": 4.4, "centre_eV": -2.53, "lower_mark_eV": -4.3, "upper_mark_eV": -0.7}}, "shares_within_0.3_eV_of_the_valence_band_top_percent": {"O 2p": 71, "Np 5f": 17, "Tl 6s": 2, "Tl 6p": 1, "the rest": 8}, "shares_within_0.3_eV_of_the_conduction_band_bottom_percent": {"Np 5f": 99, "O 2p": 1}, "shares_of_the_highest_filled_state_percent": {"O 2p": 68, "Np 5f": 19, "Tl 6s": 4, "Tl 6p": 1, "the rest": 8}, "shares_of_the_lowest_empty_state_percent": {"Np 5f": 99, "O 2p": 1}}, "ground_state": {"method": "r²SCAN", "program": "our DFT code", "energy_above_hull_meV_per_atom": 87, "magnetic_order": "none"}, "run_times": {"this_property": ["Our DFT code, r²SCAN single point with density of states (18 atoms, 4×4×4 k-mesh, 9×9×9 k-mesh for the density of states): 33 s on 16 vCPUs (Intel Xeon)."]}}